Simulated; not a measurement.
{"formula": "ZrTi2Ga", "space_group": "P2/m", "property": "orbital make-up of the electronic states", "method": {"name": "r²SCAN, with Löwdin's projections of the states", "program": "our DFT code", "known_error": "In our tests on 61 crystals, our DFT code and VASP agreed within 0.05 eV on a centre and 1 point on a share nine times in ten, but another choice of orbitals often changes a share by 10 to 60% of itself, and typically moves a centre by 0.1 eV, or by 0.3 for an early metal's d and 0.7 for a metal's p."}, "notes": ["Our DFT code projects the states on free atoms' orbitals, made orthogonal by Löwdin's method, and our own script averages over energy, so counts and shares are approximate.", "A shell's centre is the mean energy of the middle 80% of its filled states, over all its element's atoms, and its marks are the means around their 10% and 90% points. Its count includes its share of the bonds, so a formally empty shell has one too.", "Energies are from the Fermi level, and states are counted down to −17 eV. A shell may have gaps between its marks, so its centre is a mean and needn't be a level. Weight in a distant band can pull a mark far out, and the centre too.", "Densities of states are of both spins, and are converged to about 5%, except beside narrow peaks and in dips. Those at the Fermi level are averaged over about 0.1 eV, so beside a steep edge they take in its tail.", "The rest of the states lies in shells that aren't named, such as most elements' outer s, or in no orbital, as between the atoms. Most metals' empty p shells aren't projected on, so their neighbours' counts and shares take in part of that weight."], "structure": {"cell": {"a": 4.772, "b": 3.162, "c": 9.555, "beta": 93.05}, "sites": [["Zr", "2m", 0.2415, 0, 0.3906], ["Ti", "2m", 0.2866, 0, 0.8926], ["Ti", "2n", 0.1999, 0.5, 0.1232], ["Ga", "2n", 0.264, 0.5, 0.6612]], "relaxed_in": "r²SCAN", "starting_structure": "a calculated one from the Alexandria database"}, "values": {"filled_shells": {"Zr 4d": {"electrons_per_atom": 3.1, "centre_eV": -1.58, "lower_mark_eV": -4.7, "upper_mark_eV": -0.3}, "Ti 3d": {"electrons_per_atom": 2.9, "centre_eV": -1.13, "lower_mark_eV": -2.6, "upper_mark_eV": -0.2}, "Ga 4s": {"electrons_per_atom": 1.2, "centre_eV": -6.58, "lower_mark_eV": -8.0, "upper_mark_eV": -3.5}, "Ga 4p": {"electrons_per_atom": 2.5, "centre_eV": -2.29, "lower_mark_eV": -5.0, "upper_mark_eV": -0.5}}, "states_at_the_fermi_level_per_eV_per_atom": 0.84, "mean_states_per_eV_per_atom_in_ranges_from_the_fermi_level": {"−1.5 to 0 eV": 1.15, "−0.3 to 0 eV": 1.1, "0 to 0.3 eV": 0.8, "0 to 1.5 eV": 0.91}, "shares_at_the_fermi_level_percent": {"Ti 3d": 59, "Zr 4d": 28, "Ga 4p": 6, "the rest": 7}, "states_at_the_fermi_level_per_eV_per_atom_of_its_element": {"Zr 4d": 0.95, "Ti 3d": 0.99, "Ga 4s": 0.015, "Ga 4p": 0.2}}, "ground_state": {"method": "r²SCAN", "program": "our DFT code", "energy_above_hull_meV_per_atom": 94, "magnetic_order": "none"}, "notes_on_the_results": {"notes": ["Within 1.5 eV of the Fermi level the density of states, per eV and atom and averaged over about 0.1 eV, is highest (1.47) at −0.55 eV. Within 1.5 eV of the Fermi level it is lowest (0.79) at +0.10 eV."]}, "run_times": {"this_property": ["Our DFT code, r²SCAN single point with density of states (8 atoms, 352 k-points, 2,058-point k-mesh for the density of states): 53 s on 16 vCPUs (Intel Xeon)."]}}